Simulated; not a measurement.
{"series": "P on Ge in SiGe", "what_changes": "the dopant's concentration, and with it the shape of its ordered array", "about": "These values are gathered from the members' own records, and the series may have further members that aren't given here. A pair of members is compared in the methods that have both. The methods disagree on it if two put it in opposite orders, each by more than any stated margin, and it's otherwise too close to tell if one is within that margin. Signs are counted likewise. A percentage is null where the mean size is within the margin. Agreement between methods doesn't show that they're right.", "quantities": [{"quantity": "free electrons for each dopant, with holes negative", "methods_and_checks": ["Plane-wave PAW calculations in VASP 6.6.1 (our patched build) of ordered supercells with the undoped lattice, on r²SCAN's structures (with rVV10 in a layered host), with no spin–orbit coupling. Our own script unfolds their bands onto the host's."], "members": [{"member": "0.926% of the Ge sites (2.2×10²⁰ cm⁻³)", "r²SCAN": 1.0, "TASK": 1.0, "LAK": 1.0}, {"member": "1.56% of the Ge sites (3.7×10²⁰ cm⁻³)", "HSE06": 1.0, "r²SCAN": 1.0, "TASK": 1.0, "LAK": 1.0}, {"member": "3.12% of the Ge sites (7.3×10²⁰ cm⁻³)", "HSE06": 1.0, "r²SCAN": 1.0, "TASK": 1.0, "LAK": 1.0}, {"member": "3.7% of the Ge sites (8.7×10²⁰ cm⁻³)", "note": "In HSE06, r²SCAN, TASK and LAK its effect on the Fermi level is uncertain.", "HSE06": 1.0, "r²SCAN": 1.0, "TASK": 1.0, "LAK": 1.0}, {"member": "6.25% of the Ge sites (1.5×10²¹ cm⁻³)", "HSE06": 1.0, "r²SCAN": 1.0, "TASK": 1.0, "LAK": 1.0}], "agreement": {"margin": 0.15, "all methods": {"on_each_member's_sign": {"agree": 5, "disagree": 0}, "on_each_pair's_order": {"agree": 0, "disagree": 0, "too_close_to_tell": 10}}, "TASK against r²SCAN": {"on_each_member's_sign": {"agree": 5, "disagree": 0}, "on_each_pair's_order": {"agree": 0, "disagree": 0, "too_close_to_tell": 10}, "mean_difference": 0.0, "mean_absolute_difference_as_percent_of_the_mean_size": 0.0, "mean_absolute_difference_in_changes_between_members_as_percent_of_their_mean_size": null}, "LAK against r²SCAN": {"on_each_member's_sign": {"agree": 5, "disagree": 0}, "on_each_pair's_order": {"agree": 0, "disagree": 0, "too_close_to_tell": 10}, "mean_difference": 0.0, "mean_absolute_difference_as_percent_of_the_mean_size": 0.0, "mean_absolute_difference_in_changes_between_members_as_percent_of_their_mean_size": null}, "HSE06 against r²SCAN": {"on_each_member's_sign": {"agree": 4, "disagree": 0}, "on_each_pair's_order": {"agree": 0, "disagree": 0, "too_close_to_tell": 6}, "mean_difference": 0.0, "mean_absolute_difference_as_percent_of_the_mean_size": 0.0, "mean_absolute_difference_in_changes_between_members_as_percent_of_their_mean_size": null}}}, {"quantity": "the change in the gap between the host's band edges, at the undoped lattice, in eV", "methods_and_checks": ["Plane-wave PAW calculations in VASP 6.6.1 (our patched build) of ordered supercells with the undoped lattice, on r²SCAN's structures (with rVV10 in a layered host), with no spin–orbit coupling. Our own script unfolds their bands onto the host's. None of these functionals has the carriers' dynamical screening, which narrows a real doped crystal's gap, and only the hybrid has part of their exchange. The gap's narrowing by carriers missed our check: for Si in β-Ga₂O₃ and Zn in GaAs, HSE06 gave only about 12% of that inferred from measurements, and the meta-GGAs about 5%. For 11 isovalent dopants in tetrahedral hosts and In₂O₃, HSE06's change of gap, with the lattice free, always had the measured sign, and a median error of 0.02 eV, or 18% (15 to 34% in the meta-GGAs). It missed our check on the differences between one host's dopants. The array's shape matters. For 147 dopants in two shapes of cell, scaled to one concentration, r²SCAN's change of gap differed by a median of 0.012 eV (28% of it), and for one in ten by over 0.04 eV, or more than its own size. The edges are the host's own, at Γ and at 0.83 of the way from Γ to X, and each is the mean of any states that the dopant splits, at one k-point of the cell. Its own states, a split-off one or another valley may lie further into the gap."], "members": [{"member": "0.926% of the Ge sites (2.2×10²⁰ cm⁻³)", "r²SCAN": -0.01, "TASK": -0.017, "LAK": -0.013}, {"member": "1.56% of the Ge sites (3.7×10²⁰ cm⁻³)", "HSE06": -0.026, "r²SCAN": -0.017, "TASK": -0.029, "LAK": -0.02}, {"member": "3.12% of the Ge sites (7.3×10²⁰ cm⁻³)", "HSE06": -0.018, "r²SCAN": -0.011, "TASK": -0.029, "LAK": -0.014}, {"member": "3.7% of the Ge sites (8.7×10²⁰ cm⁻³)", "note": "In HSE06, r²SCAN, TASK and LAK its effect on the Fermi level is uncertain.", "HSE06": -0.035, "r²SCAN": -0.017, "TASK": -0.037, "LAK": -0.018}, {"member": "6.25% of the Ge sites (1.5×10²¹ cm⁻³)", "HSE06": -0.025, "r²SCAN": 0.006, "TASK": -0.022, "LAK": 0.004}], "agreement": {"margin": 0.01, "all methods": {"on_each_member's_sign": {"agree": 3, "disagree": 0, "too_close_to_tell": 2}, "on_each_pair's_order": {"agree": 0, "disagree": 0, "too_close_to_tell": 10}}, "TASK against r²SCAN": {"on_each_member's_sign": {"agree": 3, "disagree": 0, "too_close_to_tell": 2}, "on_each_pair's_order": {"agree": 1, "disagree": 0, "too_close_to_tell": 9}, "mean_difference": -0.017, "mean_absolute_difference_as_percent_of_the_mean_size": 139.3, "mean_absolute_difference_in_changes_between_members_as_percent_of_their_mean_size": 94.3}, "LAK against r²SCAN": {"on_each_member's_sign": {"agree": 3, "disagree": 0, "too_close_to_tell": 2}, "on_each_pair's_order": {"agree": 4, "disagree": 0, "too_close_to_tell": 6}, "mean_difference": -0.0024, "mean_absolute_difference_as_percent_of_the_mean_size": 19.7, "mean_absolute_difference_in_changes_between_members_as_percent_of_their_mean_size": 9.4}, "HSE06 against r²SCAN": {"on_each_member's_sign": {"agree": 3, "disagree": 0, "too_close_to_tell": 1}, "on_each_pair's_order": {"agree": 0, "disagree": 0, "too_close_to_tell": 6}, "mean_difference": -0.0163, "mean_absolute_difference_as_percent_of_the_mean_size": 127.5, "mean_absolute_difference_in_changes_between_members_as_percent_of_their_mean_size": 108.0}}}, {"quantity": "the change in the gap once the lattice is free, in eV", "methods_and_checks": ["Plane-wave PAW calculations in VASP 6.6.1 (our patched build) of ordered supercells with the undoped lattice, on r²SCAN's structures (with rVV10 in a layered host), with no spin–orbit coupling. Our own script unfolds their bands onto the host's. None of these functionals has the carriers' dynamical screening, which narrows a real doped crystal's gap, and only the hybrid has part of their exchange. The gap's narrowing by carriers missed our check: for Si in β-Ga₂O₃ and Zn in GaAs, HSE06 gave only about 12% of that inferred from measurements, and the meta-GGAs about 5%. For 11 isovalent dopants in tetrahedral hosts and In₂O₃, HSE06's change of gap, with the lattice free, always had the measured sign, and a median error of 0.02 eV, or 18% (15 to 34% in the meta-GGAs). It missed our check on the differences between one host's dopants. The array's shape matters. For 147 dopants in two shapes of cell, scaled to one concentration, r²SCAN's change of gap differed by a median of 0.012 eV (28% of it), and for one in ten by over 0.04 eV, or more than its own size. The edges are the host's own, at Γ and at 0.83 of the way from Γ to X, and each is the mean of any states that the dopant splits, at one k-point of the cell. Its own states, a split-off one or another valley may lie further into the gap. To that is added the undoped host's change of gap, in r²SCAN, under the strain that would free the doped cell."], "members": [{"member": "0.926% of the Ge sites (2.2×10²⁰ cm⁻³)", "r²SCAN": -0.013, "TASK": -0.02, "LAK": -0.015}, {"member": "1.56% of the Ge sites (3.7×10²⁰ cm⁻³)", "HSE06": -0.03, "r²SCAN": -0.022, "TASK": -0.033, "LAK": -0.024}, {"member": "3.12% of the Ge sites (7.3×10²⁰ cm⁻³)", "HSE06": -0.027, "r²SCAN": -0.019, "TASK": -0.037, "LAK": -0.022}, {"member": "3.7% of the Ge sites (8.7×10²⁰ cm⁻³)", "note": "In HSE06, r²SCAN, TASK and LAK its effect on the Fermi level is uncertain.", "HSE06": -0.044, "r²SCAN": -0.026, "TASK": -0.046, "LAK": -0.027}, {"member": "6.25% of the Ge sites (1.5×10²¹ cm⁻³)", "HSE06": -0.041, "r²SCAN": -0.011, "TASK": -0.038, "LAK": -0.012}], "agreement": {"margin": 0.01, "all methods": {"on_each_member's_sign": {"agree": 5, "disagree": 0}, "on_each_pair's_order": {"agree": 1, "disagree": 1, "too_close_to_tell": 8}}, "TASK against r²SCAN": {"on_each_member's_sign": {"agree": 5, "disagree": 0}, "on_each_pair's_order": {"agree": 1, "disagree": 0, "too_close_to_tell": 9}, "mean_difference": -0.0166, "mean_absolute_difference_as_percent_of_the_mean_size": 91.2, "mean_absolute_difference_in_changes_between_members_as_percent_of_their_mean_size": null}, "LAK against r²SCAN": {"on_each_member's_sign": {"agree": 5, "disagree": 0}, "on_each_pair's_order": {"agree": 3, "disagree": 0, "too_close_to_tell": 7}, "mean_difference": -0.0018, "mean_absolute_difference_as_percent_of_the_mean_size": 9.9, "mean_absolute_difference_in_changes_between_members_as_percent_of_their_mean_size": null}, "HSE06 against r²SCAN": {"on_each_member's_sign": {"agree": 4, "disagree": 0}, "on_each_pair's_order": {"agree": 0, "disagree": 1, "too_close_to_tell": 5}, "mean_difference": -0.016, "mean_absolute_difference_as_percent_of_the_mean_size": 82.1, "mean_absolute_difference_in_changes_between_members_as_percent_of_their_mean_size": null}}}, {"quantity": "the Fermi level's depth into the conduction band, in eV", "methods_and_checks": ["Plane-wave PAW calculations in VASP 6.6.1 (our patched build) of ordered supercells with the undoped lattice, on r²SCAN's structures (with rVV10 in a layered host), with no spin–orbit coupling. Our own script unfolds their bands onto the host's. The rise of the absorption edge, or of the Fermi level over the valence edge, missed our check: for 10 donors in oxides and GaN, HSE06's was always above the measured one, by a median of 0.24 eV, or 82%, and the meta-GGAs' by 0.23 to 0.29 eV. It had the right order in 39 of the 41 pairs of one lab's samples that differ by over 0.05 eV. Between two shapes of cell, for 120 donors and acceptors in r²SCAN, the dopant's effect on the Fermi level differed by a median of 0.006 eV (2% of its depth), and for one in ten by over 0.04 eV (9%). Its effect on the mass differed by under 4% of the mass for nine in ten."], "members": [{"member": "0.926% of the Ge sites (2.2×10²⁰ cm⁻³)", "r²SCAN": 0.102, "TASK": 0.099, "LAK": 0.098}, {"member": "1.56% of the Ge sites (3.7×10²⁰ cm⁻³)", "HSE06": 0.147, "r²SCAN": 0.141, "TASK": 0.14, "LAK": 0.135}, {"member": "3.12% of the Ge sites (7.3×10²⁰ cm⁻³)", "HSE06": 0.231, "r²SCAN": 0.22, "TASK": 0.224, "LAK": 0.21}, {"member": "3.7% of the Ge sites (8.7×10²⁰ cm⁻³)", "note": "In HSE06, r²SCAN, TASK and LAK its effect on the Fermi level is uncertain.", "HSE06": 0.259, "r²SCAN": 0.249, "TASK": 0.252, "LAK": 0.239}, {"member": "6.25% of the Ge sites (1.5×10²¹ cm⁻³)", "HSE06": 0.361, "r²SCAN": 0.344, "TASK": 0.356, "LAK": 0.331}], "agreement": {"margin": 0.03, "all methods": {"on_each_member's_sign": {"agree": 5, "disagree": 0}, "on_each_pair's_order": {"agree": 9, "disagree": 0, "too_close_to_tell": 1}}, "TASK against r²SCAN": {"on_each_member's_sign": {"agree": 5, "disagree": 0}, "on_each_pair's_order": {"agree": 9, "disagree": 0, "too_close_to_tell": 1}, "mean_difference": 0.003, "mean_absolute_difference_as_percent_of_the_mean_size": 2.2, "mean_absolute_difference_in_changes_between_members_as_percent_of_their_mean_size": 5.9}, "LAK against r²SCAN": {"on_each_member's_sign": {"agree": 5, "disagree": 0}, "on_each_pair's_order": {"agree": 9, "disagree": 0, "too_close_to_tell": 1}, "mean_difference": -0.0086, "mean_absolute_difference_as_percent_of_the_mean_size": 4.1, "mean_absolute_difference_in_changes_between_members_as_percent_of_their_mean_size": 3.7}, "HSE06 against r²SCAN": {"on_each_member's_sign": {"agree": 4, "disagree": 0}, "on_each_pair's_order": {"agree": 5, "disagree": 0, "too_close_to_tell": 1}, "mean_difference": 0.011, "mean_absolute_difference_as_percent_of_the_mean_size": 4.6, "mean_absolute_difference_in_changes_between_members_as_percent_of_their_mean_size": 5.3}}}, {"quantity": "the electrons' optical mass, in free electron masses", "methods_and_checks": ["Plane-wave PAW calculations in VASP 6.6.1 (our patched build) of ordered supercells with the undoped lattice, on r²SCAN's structures (with rVV10 in a layered host), with no spin–orbit coupling. Our own script unfolds their bands onto the host's. The masses missed our check against measured plasma energies: for 10 pairs of host and dopant, HSE06's median error was 32%, and the meta-GGAs' 19 to 34%. In HSE06, Mo in In₂O₃ got no mass, and counts as a miss. P in Ge was within 1%, Sn in In₂O₃ about 10% too light, C in GaAs 45% too heavy, and Nb in SrTiO₃ 65% too light. Two labs' masses for Al in ZnO themselves differ by a factor of 1.8. Between two shapes of cell, for 120 donors and acceptors in r²SCAN, the dopant's effect on the Fermi level differed by a median of 0.006 eV (2% of its depth), and for one in ten by over 0.04 eV (9%). Its effect on the mass differed by under 4% of the mass for nine in ten."], "members": [{"member": "0.926% of the Ge sites (2.2×10²⁰ cm⁻³)", "r²SCAN": 0.319, "TASK": 0.311, "LAK": 0.331}, {"member": "1.56% of the Ge sites (3.7×10²⁰ cm⁻³)", "HSE06": 0.331, "r²SCAN": 0.342, "TASK": 0.333, "LAK": 0.35}, {"member": "3.12% of the Ge sites (7.3×10²⁰ cm⁻³)", "HSE06": 0.369, "r²SCAN": 0.385, "TASK": 0.369, "LAK": 0.396}, {"member": "3.7% of the Ge sites (8.7×10²⁰ cm⁻³)", "note": "In HSE06, r²SCAN, TASK and LAK its effect on the Fermi level is uncertain.", "HSE06": 0.369, "r²SCAN": 0.385, "TASK": 0.369, "LAK": 0.395}, {"member": "6.25% of the Ge sites (1.5×10²¹ cm⁻³)", "HSE06": 0.381, "r²SCAN": 0.399, "TASK": 0.388, "LAK": 0.414}], "agreement": {"margin": 0.03, "all methods": {"on_each_member's_sign": {"agree": 5, "disagree": 0}, "on_each_pair's_order": {"agree": 6, "disagree": 0, "too_close_to_tell": 4}}, "TASK against r²SCAN": {"on_each_member's_sign": {"agree": 5, "disagree": 0}, "on_each_pair's_order": {"agree": 6, "disagree": 0, "too_close_to_tell": 4}, "mean_difference": -0.012, "mean_absolute_difference_as_percent_of_the_mean_size": 3.3, "mean_absolute_difference_in_changes_between_members_as_percent_of_their_mean_size": 11.3}, "LAK against r²SCAN": {"on_each_member's_sign": {"agree": 5, "disagree": 0}, "on_each_pair's_order": {"agree": 6, "disagree": 0, "too_close_to_tell": 4}, "mean_difference": 0.0112, "mean_absolute_difference_as_percent_of_the_mean_size": 3.1, "mean_absolute_difference_in_changes_between_members_as_percent_of_their_mean_size": 7.9}, "HSE06 against r²SCAN": {"on_each_member's_sign": {"agree": 4, "disagree": 0}, "on_each_pair's_order": {"agree": 3, "disagree": 0, "too_close_to_tell": 3}, "mean_difference": -0.0153, "mean_absolute_difference_as_percent_of_the_mean_size": 4.0, "mean_absolute_difference_in_changes_between_members_as_percent_of_their_mean_size": null}}}, {"quantity": "the electrons' optical mass over that of the undoped host's rigid bands with as many, less one, in %", "methods_and_checks": ["Plane-wave PAW calculations in VASP 6.6.1 (our patched build) of ordered supercells with the undoped lattice, on r²SCAN's structures (with rVV10 in a layered host), with no spin–orbit coupling. Our own script unfolds their bands onto the host's. Between two shapes of cell, for 120 donors and acceptors in r²SCAN, the dopant's effect on the Fermi level differed by a median of 0.006 eV (2% of its depth), and for one in ten by over 0.04 eV (9%). Its effect on the mass differed by under 4% of the mass for nine in ten."], "members": [{"member": "0.926% of the Ge sites (2.2×10²⁰ cm⁻³)", "r²SCAN": 2.0, "TASK": 2.0, "LAK": 5.0}, {"member": "1.56% of the Ge sites (3.7×10²⁰ cm⁻³)", "HSE06": 2.0, "r²SCAN": 4.0, "TASK": 4.0, "LAK": 5.0}, {"member": "3.12% of the Ge sites (7.3×10²⁰ cm⁻³)", "HSE06": 3.0, "r²SCAN": 5.0, "TASK": 5.0, "LAK": 6.0}, {"member": "3.7% of the Ge sites (8.7×10²⁰ cm⁻³)", "note": "In HSE06, r²SCAN, TASK and LAK its effect on the Fermi level is uncertain.", "HSE06": 1.0, "r²SCAN": 3.0, "TASK": 3.0, "LAK": 3.0}, {"member": "6.25% of the Ge sites (1.5×10²¹ cm⁻³)", "HSE06": 1.0, "r²SCAN": 2.0, "TASK": 2.0, "LAK": 3.0}], "agreement": {"margin": 8.0, "all methods": {"on_each_member's_sign": {"agree": 0, "disagree": 0, "too_close_to_tell": 5}, "on_each_pair's_order": {"agree": 0, "disagree": 0, "too_close_to_tell": 10}}, "TASK against r²SCAN": {"on_each_member's_sign": {"agree": 0, "disagree": 0, "too_close_to_tell": 5}, "on_each_pair's_order": {"agree": 0, "disagree": 0, "too_close_to_tell": 10}, "mean_difference": 0.0, "mean_absolute_difference_as_percent_of_the_mean_size": null, "mean_absolute_difference_in_changes_between_members_as_percent_of_their_mean_size": null}, "LAK against r²SCAN": {"on_each_member's_sign": {"agree": 0, "disagree": 0, "too_close_to_tell": 5}, "on_each_pair's_order": {"agree": 0, "disagree": 0, "too_close_to_tell": 10}, "mean_difference": 1.2, "mean_absolute_difference_as_percent_of_the_mean_size": null, "mean_absolute_difference_in_changes_between_members_as_percent_of_their_mean_size": null}, "HSE06 against r²SCAN": {"on_each_member's_sign": {"agree": 0, "disagree": 0, "too_close_to_tell": 4}, "on_each_pair's_order": {"agree": 0, "disagree": 0, "too_close_to_tell": 6}, "mean_difference": -1.75, "mean_absolute_difference_as_percent_of_the_mean_size": null, "mean_absolute_difference_in_changes_between_members_as_percent_of_their_mean_size": null}}}, {"quantity": "the lattice's mean linear strain over the dopants' density, in Å³", "methods_and_checks": [{"for": ["0.926% of the Ge sites (2.2×10²⁰ cm⁻³)", "1.56% of the Ge sites (3.7×10²⁰ cm⁻³)", "3.12% of the Ge sites (7.3×10²⁰ cm⁻³)", "3.7% of the Ge sites (8.7×10²⁰ cm⁻³)"], "about": "r²SCAN in VASP 6.6.1 (our patched build): the stress of an ordered supercell, relaxed at the undoped lattice, over the host's stiffness. Against measured lattices, for 17 dopants in Si, Ge, diamond, GaAs, GaSb and two oxides, the median error in the strain over the dopants' density was 0.25 Å³, or 9%, with every sign right, which passed our check. In those oxides, Nb's in SrTiO₃ was 1% too large, and Sn's in In₂O₃ 37% too small. It has no layered host."}, {"for": ["6.25% of the Ge sites (1.5×10²¹ cm⁻³)"], "about": "r²SCAN in VASP 6.6.1 (our patched build): the stress of an ordered supercell, relaxed at the undoped lattice, over the host's stiffness. Against measured lattices, for 17 dopants in Si, Ge, diamond, GaAs, GaSb and two oxides, the median error in the strain over the dopants' density was 0.25 Å³, or 9%, with every sign right, which passed our check. In those oxides, Nb's in SrTiO₃ was 1% too large, and Sn's in In₂O₃ 37% too small. It has no layered host. "}], "members": [{"member": "0.926% of the Ge sites (2.2×10²⁰ cm⁻³)", "r²SCAN": -2.64}, {"member": "1.56% of the Ge sites (3.7×10²⁰ cm⁻³)", "r²SCAN": -2.51}, {"member": "3.12% of the Ge sites (7.3×10²⁰ cm⁻³)", "r²SCAN": -2.49}, {"member": "3.7% of the Ge sites (8.7×10²⁰ cm⁻³)", "note": "In HSE06, r²SCAN, TASK and LAK its effect on the Fermi level is uncertain.", "r²SCAN": -2.25}, {"member": "6.25% of the Ge sites (1.5×10²¹ cm⁻³)", "r²SCAN": -2.42}]}]}